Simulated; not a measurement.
{"formula": "Cs3Ce2AcS6", "space_group": "C2/m", "property": "magnetic ground state among collinear orders", "method": {"name": "r²SCAN+rVV10", "program": "dft", "known_error": "On compounds of Ce, Yb and the actinides in our tests, it told rightly whether a magnet has a net moment or is an antiferromagnet in 29 of 41, and gave moments to 30 of 43 that have no magnetic order."}, "notes": ["The moments are spins alone, and a site's is that within a sphere whose radius is about 0.4 of its atom's shortest bond.", "The values with spin–orbit coupling rest on a further run, with no atom moved and the spins started along c. All the others leave it out. A small change in Ce's spin doesn't show that the coupling matters little.", "r²SCAN leaves the 4f electron of trivalent Ce at the Fermi level, which can make an insulator a metal. A partly filled 4f shell has several states in r²SCAN, and a calculation can end in one that is up to 0.1 eV per atom above the lowest.", "The moment on Ce is the spin alone, without the orbital moment, which opposes the spin and is usually larger."], "caution": "Some of these results are doubtful; see the notes after them.", "values": {"magnetic_order": "antiferromagnetic", "kind_of_order_is_decided_in_this_method": false, "net_moment_μB_per_formula_unit": 0.0, "site_moments_μB": {"Ce": [1.0, -1.0]}, "with_spin_orbit": {"sizes_of_spin_moments_μB": {"Ce": 0.99}}, "without_it_on_the_same_k_points": {"sizes_of_spin_moments_μB": {"Ce": 1.0}}, "list_of_orders": [{"order": "spins opposed in all of the Ce–Ce pairs at 4.32 Å and none at 8.42 Å", "energy_meV_per_magnetic_atom": -0.3}, {"order": "the ground state's order (spins opposed in all of the Ce–Ce pairs at 4.32 Å and all at 8.42 Å)", "energy_meV_per_magnetic_atom": -0.3}, {"order": "spins opposed in 2/3 of the Ce–Ce pairs at 4.32 Å and half at 8.42 Å", "energy_meV_per_magnetic_atom": 0.0}, {"order": "spins opposed in 2/3 of the Ce–Ce pairs at 4.32 Å and all at 8.42 Å", "energy_meV_per_magnetic_atom": 0.0}, {"order": "parallel spins", "energy_meV_per_magnetic_atom": 0}]}, "structure": {"cell": {"a": 7.487, "b": 12.966, "c": 8.418, "beta": 107.25}, "sites": [["Cs", "2a", 0, 0, 0], ["Cs", "4g", 0, 0.3347, 0], ["Ce", "4h", 0, 0.1668, 0.5], ["Ac", "2d", 0, 0.5, 0.5], ["S", "4i", 0.2194, 0, 0.6894], ["S", "8j", 0.2353, 0.3281, 0.6901]], "relaxed_in": "r²SCAN+rVV10", "starting_structure": "a calculated one from the Alexandria database"}, "ground_state": {"method": "r²SCAN+rVV10", "program": "dft", "energy_above_hull_meV_per_atom": 5}, "notes_on_the_results": {"notes": ["By their coarse meshes of k-points, the list's energies can be several meV off.", "The lowest orders that were compared lie within 1 meV per magnetic atom of each other, so in this method the crystal would order only below about 10 K, if at all, unless other pairs of spins couple more strongly.", "The magnetic order is undecided, since the lowest states are too close to rank with confidence. One of them has a net moment of 2.0 μB per formula unit, and the values are for another. Spins are opposed in all of the Ce–Ce pairs at 4.32 Å. The spins form alternating (010) layers, 2.2 to 4.3 Å apart.", "This is the lowest state found from 11 collinear starts. The list's distances and energies, per Ce, are from rougher runs with fewer k-points, on the structure relaxed from parallel spins. With the full k-points, and relaxed only where that promised a gain, this state lies 0.3 meV per Ce below parallel spins. Relaxing this order promised next to no gain, so its structure is the one to which the parallel start relaxed. The gap depends on the order: in r²SCAN+rVV10 and on the same k-points, another state, with a net moment of 2.0 μB per formula unit, has a gap that is 0.09 eV narrower. The list leaves out further states, from 0.0 up.", "Beside the open 4f shell of trivalent Ce, the gap in r²SCAN+rVV10 usually opens at the 4f levels, and one of this size was typically a third of HSE06's in our tests."]}}